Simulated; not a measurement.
{"formula": "Na4SrCl6", "space_group": "Cmcm", "property": "refractive index and optical absorption", "method": {"name": "r²SCAN by independent particles, moved to HSE06's gap, without excitons, local fields, phonons or spin–orbit coupling", "program": "dft", "known_error": "In our tests on 54 crystals with direct gaps over 1.2 eV, it missed the refractive index measured below the gap by 3% on average, while Abbe numbers were about a quarter too high, and absorption near the edge was often only half the measured."}, "notes": ["The onsets rest on HSE06's gap, which is too narrow in such halides, and leave out excitons, which lower a real edge and so take back part of that error. In our tests on five, that gap lay from 1.5 eV under the measured edge of absorption to 0.3 above it.", "The remaining notes are on the crystal's structure and ground state.", "The gap of a halide in r²SCAN is typically 25 to 35% too narrow, by our tests."], "structure": {"cell": {"a": 4.003, "b": 13.054, "c": 19.936}, "sites": [["Na", "8f", 0, 0.0935, 0.1256], ["Na", "8f", 0, 0.3605, 0.0396], ["Sr", "4c", 0, 0.841, 0.25], ["Cl", "4a", 0, 0, 0], ["Cl", "4c", 0, 0.1823, 0.25], ["Cl", "8f", 0, 0.2701, 0.5882], ["Cl", "8f", 0, 0.4488, 0.164]], "relaxed_in": "r²SCAN", "starting_structure": "a calculated one from the Alexandria database"}, "values": {"refractive_index_at_long_wavelengths": 1.63, "electronic_permittivity": 2.64, "refractive_index_at_589_nm": 1.65, "refractive_index_at_589_nm_by_polarisation": {"along a": 1.65, "along b": 1.64, "along c": 1.64}, "birefringence_at_long_wavelengths": 0.014, "birefringence_at_589_nm": 0.015, "abbe_number": 48, "onset_of_direct_absorption_at_1_per_μm_eV": 6.58, "onset_above_band_gap_eV": 0.09, "onset_of_direct_absorption_at_10_per_μm_eV": 7.23, "direct_absorption_at_589_nm_per_μm": 0, "efficiency_of_an_ideal_solar_cell_0.5_μm_thick_by_direct_absorption_percent": 0.0}, "ground_state": {"method": "r²SCAN", "program": "dft", "energy_above_hull_meV_per_atom": 15, "magnetic_order": "none"}, "notes_on_the_results": {"notes": ["Every transition is moved up by 0.59 eV, which makes the least direct gap 6.49 eV, as in HSE06. That is also its band gap.", "The transition across r²SCAN's least direct gap, at Γ, is allowed: its Kane energy 2|p|²/m is 2.22 eV, as a mean over polarisations (0.00 along a, 0.00 along b and 6.7 along c). Another strong transition lies only 0.14 eV higher, and isn't counted.", "Some polarisation reaches 1 per μm at 6.51 eV, and at 6.66 eV all of them do, a spread of 0.15 eV. By axis, it is first reached at 6.66 eV along a, 6.61 eV along b and 6.51 eV along c.", "Up to 13 eV, the mean ε₂, smoothed by 0.1 eV, has a peak of 4.2 at 9.9 eV."]}, "run_times": {"this_property": ["HSE06 single point with band energies (22 atoms, 15 k-points, bands at 5 k-points): 38 s on 16 vCPUs (Intel Xeon).", "r²SCAN single point with independent-particle optics (22 atoms, 40 k-points, 20-point k-mesh for the optics, 202 bands, k·p interpolation between the k-points): 2.4 min on 4 vCPUs (Intel Xeon).", "r²SCAN single point with independent-particle optics (22 atoms, 40 k-points, 1 k-point for the optics, 71 empty bands): 40 s on 4 vCPUs (Intel Xeon).", "Together these used 23 vCPU-minutes."]}}